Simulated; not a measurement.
{"formula": "Rb2Pu3OsO12", "space_group": "P-1", "property": "orbital make-up of the electronic states", "method": {"name": "r²SCAN+U (U = 1 eV on Pu), with Löwdin's projections of the states", "program": "dft", "known_error": "We haven't tested it with a U on an f shell, and without a U another choice of orbitals often changes a share by 10 to 60% of itself, and typically moves a centre by 0.1 eV, or by 0.3 for an early metal's d and 0.7 for a metal's p."}, "notes": ["The DFT code projects the states on free atoms' orbitals, made orthogonal by Löwdin's method, and our own script averages over energy, so counts and shares are approximate.", "A shell's centre is the mean energy of the middle 80% of its filled states, over all its element's atoms, and its marks are the means around their 10% and 90% points. Its count includes its share of the bonds, so a formally empty shell has one too.", "What a shell has below the lowest energy that is counted, as in the 2s bands of N, O and F, is left out, so its count can be short.", "Energies are from the valence-band top, and states are counted down to −12 eV, or −17 for Rb 4p. A shell may have gaps between its marks, so its centre is a mean and needn't be a level. Weight in a distant band can pull a mark far out, and the centre too.", "The U lowers the filled states of the shell that it acts on and raises the empty ones, so these figures depend on its size.", "In reality the 5f states of Pu are much changed by spin–orbit coupling and by correlation, which are left out, so their figures are only a rough guide.", "The shares of the highest filled and the lowest empty state are means over any states that are degenerate with them. Those within 0.3 eV can differ, since a flatter band nearby can outweigh that state.", "The rest of the states lies in shells that aren't named, such as most elements' outer s, or in no orbital, as between the atoms. Most metals' empty p shells aren't projected on, so their neighbours' counts and shares take in part of that weight.", "The d shell of Pu is wide enough to take in part of the neighbours' states, so its weight in the filled states can be too high.", "These states are calculated without spin–orbit coupling, which would split Os 5d and Rb 4p.", "The remaining notes are on the crystal's structure and ground state.", "The magnetic orders were compared without spin–orbit coupling, which is strong on Os, and can change which is lowest.", "r²SCAN+U can choose the wrong magnetic order, or give one to a crystal that really has none."], "caution": "The crystal's structure or ground state is in some doubt; see the notes after the results.", "structure": {"cell": {"a": 6.908, "b": 7.06, "c": 7.394, "alpha": 116.33, "beta": 91.31, "gamma": 115.95}, "sites": [["Rb", "2i", 0.3796, 0.7632, 0.6196], ["Pu", "1a", 0, 0, 0], ["Pu", "1b", 0, 0, 0.5], ["Pu", "1e", 0.5, 0.5, 0], ["Os", "1c", 0, 0.5, 0], ["O", "2i", 0.0304, 0.2105, 0.4021], ["O", "2i", 0.1075, 0.8368, 0.2135], ["O", "2i", 0.1647, 0.434, 0.1507], ["O", "2i", 0.2387, 0.6019, 0.9018], ["O", "2i", 0.3007, 0.1125, 0.0069], ["O", "2i", 0.3759, 0.2634, 0.7129]], "relaxed_in": "r²SCAN+U (U = 1 eV on Pu)", "starting_structure": "a calculated one from the Alexandria database"}, "values": {"filled_shells": {"Rb 4p": {"electrons_per_atom": 6.0, "centre_eV": -9.86, "lower_mark_eV": -10.0, "upper_mark_eV": -9.7}, "Pu 6d": {"electrons_per_atom": 1.4, "centre_eV": -4.38, "lower_mark_eV": -6.3, "upper_mark_eV": -2.6}, "Pu 5f": {"electrons_per_atom": 4.9, "centre_eV": -1.97, "lower_mark_eV": -3.9, "upper_mark_eV": -0.8}, "Os 5d": {"electrons_per_atom": 4.8, "centre_eV": -6.07, "lower_mark_eV": -6.9, "upper_mark_eV": -1.8}, "O 2p": {"electrons_per_atom": 4.6, "centre_eV": -3.46, "lower_mark_eV": -5.8, "upper_mark_eV": -1.7}}, "shares_within_0.3_eV_of_the_valence_band_top_percent": {"O 2p": 45, "Os 5d": 42, "Pu 5f": 5, "Pu 6d": 3, "the rest": 4}, "shares_within_0.3_eV_of_the_conduction_band_bottom_percent": {"Os 5d": 43, "O 2p": 40, "Pu 5f": 11, "Pu 6d": 3, "the rest": 4}, "shares_of_the_highest_filled_state_percent": {"O 2p": 48, "Os 5d": 40, "Pu 5f": 6, "Pu 6d": 3, "the rest": 4}, "shares_of_the_lowest_empty_state_percent": {"Os 5d": 51, "O 2p": 39, "Pu 6d": 4, "Pu 5f": 1, "the rest": 5}}, "ground_state": {"method": "r²SCAN+U", "program": "dft", "energy_above_hull_meV_per_atom": 78, "magnetic_order": "antiferromagnetic"}, "notes_on_the_results": {"notes": ["The highest energy at which Rb 4p holds most of the states is −9.74 eV, and the next band begins 2.50 eV above that.", "The remaining notes are on the crystal's structure and ground state.", "The crystal's relaxation began in space group R-3m with 18 atoms in the primitive cell, and didn't keep that symmetry.", "The ground state's moments on plutonium are the spins alone, without the orbital moments that spin–orbit coupling brings. The real moments on plutonium, and their order, may be quite different, or they may vanish.", "The electrons with a U may settle in several states, and this is the lowest that a search found in this cell. An order of f orbitals can distort a crystal far more here than it really does.", "The ground state's band edges weren't searched for again with spin–orbit coupling, so its gap with that may be too wide.", "The crystal has moments on Os, which has no U, and in our tests on such compounds the gap in r²SCAN+U was typically a third of HSE06's."]}, "run_times": {"this_property": ["r²SCAN+U single point with density of states (36 atoms, 75 k-points, 400-point k-mesh for the density of states, spin-polarised): 18 min on 16 vCPUs (Intel Xeon)."]}}